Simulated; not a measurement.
{"title": "Selective deposition: MoCl₅ [molybdenum pentachloride] on a layer of the inhibitor EtOH [ethanol] on amorphous WO₃ with 4.1 OH per nm² (a model of tungsten's native oxide)", "layer": {"each_molecule_binds_by": "EtOH + OH* → C₂H₅O* + H₂O", "molecules_in_the_full_cell": 5, "molecules_per_nm2": 3.4, "note": "The layer is taken as given here, whether or not it would form and last at a process's temperature."}, "notation": "A star marks what is bound to the surface, and an inhibitor's group is written as its formula in square brackets.", "series": [{"series": "Selective deposition: MoCl₅ [molybdenum pentachloride] on a layer of EtOH [ethanol] on each surface", "what_changes": "the surface"}, {"series": "Selective deposition: each precursor on a layer of EtOH [ethanol] on amorphous WO₃ with 4.1 OH per nm² (a model of tungsten's native oxide)", "what_changes": "the precursor"}, {"series": "Selective deposition: MoCl₅ [molybdenum pentachloride] on a layer of each inhibitor on amorphous WO₃ with 4.1 OH per nm² (a model of tungsten's native oxide)", "what_changes": "the inhibitor"}], "method": {"slab": "The slab is a free film of fixed area, which a learned potential quenched from the melt, gave three split water molecules on top, and annealed. r²SCAN+rVV10 then relaxed it, and found no lower form in three anneals of 2 ps from 700 K. Its lower part is held, and its back is bare. Learned potentials proposed the layer's packing. For this record DFT relaxed all but the 41 held atoms of the slab's 135 (W₂₄C₁₀H₂₆O₇₅), in a periodic cell of 13.00 by 13.00 Å at 120° (1.46 nm²) that is 30 Å high. Those atoms and that height are the full layer's.", "dft": "Plane-wave PAW DFT, with a cutoff of 540 eV (around which the plane waves fade out), the Γ point alone, Gaussian smearing of 0.01 eV and a dipole correction. Each gas is one molecule in a box, at the same cutoff. Structures were converged on r²SCAN+rVV10's own forces, to 0.05 eV/Å, or at worst 0.1, unless a doubt says otherwise, by our optimiser, in which a learned potential only chooses the next point. Each energy is then a single point with a search for lower electronic states, magnetic ones included. The values in HSE06-D3(BJ), optB88-vdW and rev-vdW-DF2 are such single points on r²SCAN+rVV10's structures, and not those methods' own minima or saddles.", "search": "The structures were proposed by the potential PET-MAD (PET-MAD-S 1.6, learned from r²SCAN without spin), with D3(BJ) added. For binding, the whole precursor was dropped on the layer from up to 32 starts, and the lowest were briefly annealed with the layer. A reaction's own start counts as bound too, unless the potential's way in to it has a hump that would hinder it. A lower start behind such a hump is noted, or listed as a reaction if it binds by over 1.8 eV. Each search's energies count from the lowest, in DFT, of a few forms of the layer alone, among them any lower one that it had itself made. These reactions were searched, unless a note says otherwise: the sort that is fastest on the clean face and up to two others, at the roomiest places that the layer leaves, and the likeliest of a few sorts of attack on the inhibitor. For each, the precursor was lowered into the layer from up to 32 starts, held with its bonds half made, and annealed. The lowest structures were climbed to saddles, or scanned along those bonds. Where the top was low, the precursor was also drawn back out by stages, to look for a higher point on its way in. DFT then converged the best path's top and its products, but didn't follow the path between them. A saddle has a negative curvature in DFT along the reacting bonds, and may have soft unstable motions besides. Where none was reached, the top is a structure that springs held, without the springs' energy, which can lie above or below the true saddle. Where the way in has a top too, the values are for the one whose free energy at 500 K is estimated to be higher, and each rate takes whichever is higher by its own method and temperature. A second learned potential also annealed some of the best structures, and its structure is used where DFT found that clearly lower. A lower pose or path, or another reaction altogether, may exist.", "states": "All of these are r²SCAN+rVV10's, unless a key names another method. An atom's number is its place in the cell, and a bonded neighbour is any atom within about 1.3 times the sum of the covalent radii, which at a saddle can be a mere contact. Energies count from the surface before the step, with any arriving gas far away. Atoms' moments are Hirshfeld's. A slab's gap and edges are those of the whole thin slab at its k-points, surface states and underside included, so they aren't the material's own. The dipole is the whole cell's, and is positive where its positive end is on top. The room above a site is the mean distance to the inhibitors' nearest heavy atom from points 1.5, 3 and 4.5 Å above it, each counted up to 6 Å. Positions are those of the precursor and the atoms that hold it, with the vacuum along +z.", "rates": "Rates are by transition-state theory, from each named method's energies on r²SCAN+rVV10's structures, with a value for each temperature. The spread is the range of the methods' logarithms. rev-vdW-DF2 and optB88-vdW are close kin, so their agreement shows little. Gases are ideal, with their translation, rigid rotation, symmetry number and spin. Calculated vibrations are r²SCAN+rVV10's harmonic ones, of the whole molecule and of the surface's light atoms that it engages. A small imaginary one counts as real, and any under 50 cm⁻¹ is raised to that. Vibrations from the clean face are r²SCAN+rVV10's harmonic ones for the same sort of state without the inhibitor, so they leave out any entropy that crowding takes. Estimated vibrations come from a rule of ours, which turns a gas's rigid motions into soft vibrations and is fitted to calculated ones, so their prefactors are only typical ones. On 919 calculated states, most of them outside that fit, it misses the free energy's thermal part by 12% on average (about 13-fold in a rate at 280 °C), and by far more with bulky ligands, so it's shifted to match a like calculated state where there is one. Every site is taken to cover 0.2 nm², to match the calculated one, to ignore its neighbours and to trap each molecule that strikes it while it's empty. Desorption follows from that by detailed balance. “At once” marks a constant over kT/h, about 10¹³ s⁻¹, where this theory fails and no spread is given. A reaction's rate is how fast an unreacted site is converted for good, if that were its only reaction. A product can fall back until its by-product leaves, or until a further step uses it up, which is assumed to take a second. Only the time that a site spends unreacted is counted, so a rate can exceed that step's. The rate includes the wait for a molecule, so it can't exceed the collisions, and methods that all reach that limit may still differ on the barrier. Tunnelling, other conformers and a weakly bound molecule's free gliding are left out, so the spread isn't the whole error. These are single steps on an ideal face, and not rates of growth."}, "known_errors": ["This method's transition states missed our check against measurements: r²SCAN+rVV10 put 18 of 19, mostly of small molecules on silicon and metals, lower against the gas than experiments do, and was off by 0.38 eV on average (76% of their mean size, or 3.7 decades in a rate at 250 °C), and rev-vdW-DF2 by 0.30 eV (59%). A second check judged r²SCAN+rVV10's mean errors by pass marks that we fixed beforehand. Its measurements are mostly of small molecules, and its desorptions mostly of weakly bound ones, near 200 K. The 55 free-energy barriers to desorption from metals were 22% off, mostly too high, which passes, but is no better than guessing one value for all (rev-vdW-DF2 was 30% off, mostly too low, and misses). Without Au and Ag r²SCAN+rVV10's error is 32%, which would miss. The 31 on bare oxides and graphite were 18% off, which passes (rev-vdW-DF2 was 29% off, and misses). The 20 prefactors of desorption were 1.5 decades off, mostly too high, which only just passes, but is no better than guessing one value for all. The 16 free-energy barriers to a first reaction on metals were 26% off, mostly too low, which misses (rev-vdW-DF2 was 26% off, mostly too low, and misses). The 14 free-energy barriers to a layer's decomposition on metals were 51% off, mostly too high, which misses, and is no better than guessing one value for all (rev-vdW-DF2 was 50% off, and misses). The worst was four times too high, in a perfect layer that left its fragments no free site, and 3 more layers gave no value. The 10 chances that a precursor reacts at a collision were 4.2 decades off, too high in 8, which misses, and is no better than guessing one value for all (rev-vdW-DF2 was 4.0 decades off, too high in 8, and misses). About half of those references are our estimates from the dose that saturates a face, whereas the calculation is for its best site. The 12 chances that H₂ or CH₄ reacts at a collision with a metal were 1.6 decades off, too high in 12, which passes (rev-vdW-DF2 was 1.0 decades off, too high in 10, and passes). The 43 full layers' densities were 27% off, which misses. On metals the outcome was right for 42 of 43 molecules that react on heating, and 18 of 27 that leave whole, which misses. Another 5 of its slowest cases hadn't ended. No rate was checked for a precursor of Mo, Ru or Hf, on a native oxide, or for any precursor on a layer.", "The layer is one packing in a small periodic cell, on an ideal slab, and a missing molecule repeats in every cell. A real layer has a range of gaps, and boundaries and dirt, and can spread aside to make room. A co-reactant can also change it, as by hydrolysing a silane's remaining ligands. So these numbers don't say whether a real film grows. No barrier in a layer has been checked against a measurement.", "Forty cases on layers were searched again, from another seed and with twice the effort. In r²SCAN+rVV10, 76 bound states moved by 0.06 eV on average (5% of the binding), and three were lower by 0.2 to 0.9 eV. 126 reactions' tops moved by 0.15 eV (13% of their mean distance from the gas's level): 12 were lower by 0.2 to 1.3 eV, and 14 higher by 0.2 to 1.0. So the fastest rate at 250 °C moved over a hundredfold on 17 of 75 faces. Both searches share their potentials and their rules for sites, and can miss the same path.", "Outside the rates, energies are electronic ones, extrapolated to no smearing, with no zero-point, thermal or entropy terms and no spin–orbit coupling. They hold for this slab and coverage, and the slab's size wasn't varied for this case.", "These are calculated steps on ideal slabs, and no forecast of whether or where a film grows, even where the methods agree. A rule that we built on such steps called 22 of 50 published cases of selective deposition rightly (44%), where always saying “no selectivity” gets 25."], "doubts": ["This is one patch of 1.5 nm² of one glass, whose sites differ from each other and from other patches'. All of its W is W(VI), where a real native oxide has lower oxides and the metal beneath it, which can take or give electrons."], "on_the_full_layer": {"doubts": ["Some of these results are doubtful; see the notes after them."], "the_layer_alone": {"room_above_the_roomiest_site_Å": 4.3, "gap_eV": {"r²SCAN+rVV10": 2.75, "HSE06-D3(BJ)": 3.74}, "band_edges_from_the_vacuum_eV": {"r²SCAN+rVV10": {"highest_filled": -6.83, "lowest_empty": -4.09}, "HSE06-D3(BJ)": {"highest_filled": -7.61, "lowest_empty": -3.87}}, "dipole_e_Å": 1.41}, "binding": {"value": {"quantity": "adsorption energy of the whole precursor, which is negative where it binds", "eV": {"r²SCAN+rVV10": -1.08, "HSE06-D3(BJ)": -1.11, "optB88-vdW": -1.14, "rev-vdW-DF2": -0.86}, "agreement": "The slab's 4 methods with dispersion agree on the sign, and span 0.28 eV, or 26% of r²SCAN+rVV10's value."}, "held_by": "bonding of its Mo to the face's O", "shortest_distances_Å": {"its Mo to the face's O": 2.16}, "height_of_its_Mo_above_the_undisturbed_layer's_highest_heavy_atom_Å": -0.1, "bader_charge_of_the_bound_molecule_e": -0.09, "notes": ["HSE06-D3(BJ)'s values are less sure, since the program warned of the bound precursor and the layer alone (dispersion reference change)."]}, "reactions": [{"sort": "exchange of its Cl with the face's O–H", "equation": "O–H* + MoCl₅ → O–MoCl₄* + HCl"}, {"sort": "scission of its Mo–Cl bond", "equation": "MoCl₅ → MoCl₄* + Cl*", "outcome": "DFT converged a saddle, which in the learned potential leads from the whole precursor to the products. On the way in between the inhibitors, the potential found no hump that lay above both its own top of the reaction and a level 1.1 eV under the gas.", "values": [{"quantity": "energy of the saddle, from the layer and the gas apart", "eV": {"r²SCAN+rVV10": -0.89, "HSE06-D3(BJ)": -1.05, "optB88-vdW": -0.96, "rev-vdW-DF2": -0.72}, "agreement": "The slab's 4 methods with dispersion agree on the sign, and span 0.33 eV, or 37% of r²SCAN+rVV10's value."}, {"quantity": "barrier, from the bound precursor to the saddle", "eV": {"r²SCAN+rVV10": 0.2, "HSE06-D3(BJ)": 0.06, "optB88-vdW": 0.18, "rev-vdW-DF2": 0.14}, "agreement": "The slab's 4 methods with dispersion span 0.14 eV, or 70% of r²SCAN+rVV10's value."}, {"quantity": "that top less the same reaction's on the clean face, each from its own reactants apart, in its own cell and at its own best site, which needn't be the same one", "eV": {"r²SCAN+rVV10": -0.15, "HSE06-D3(BJ)": -0.1, "optB88-vdW": -0.14, "rev-vdW-DF2": -0.17}, "agreement": "The slab's 4 methods with dispersion agree on the sign, and span 0.07 eV, or 47% of r²SCAN+rVV10's value."}, {"quantity": "reaction energy with all the products on the surface, from the layer and the gas apart", "eV": {"r²SCAN+rVV10": -1.16, "HSE06-D3(BJ)": -1.33, "optB88-vdW": -1.22, "rev-vdW-DF2": -0.98}, "agreement": "The slab's 4 methods with dispersion agree on the sign, and span 0.35 eV, or 30% of r²SCAN+rVV10's value."}], "notes": ["HSE06-D3(BJ)'s values are less sure, since the program warned of the reaction's top, the products on the surface and the layer alone (dispersion reference change)."], "states": [{"state": "the reaction's top", "energy_eV": -0.89, "lengths_Å": {"Mo136–O71": 1.8, "Cl138–W28": 2.38, "Mo136–Cl138": 3.2, "O71–W28": 2.01}, "height_of_its_Mo_above_the_undisturbed_layer's_highest_heavy_atom_Å": 0.3, "bonded_neighbours_Å": {"W28": "O17 1.76, O60 1.78, O25 1.80, O71 2.01, Cl138 2.38", "O71": "Mo136 1.80, W28 2.01", "Mo136": "O71 1.80, Cl140 2.27, Cl139 2.27, Cl141 2.33, Cl137 2.33", "Cl138": "W28 2.38"}, "bader_charges_e": {"W28": 2.99, "O71": -1.01, "Mo136": 2.21, "Cl138": -0.55}, "moments_muB": {"cell": 1.0, "Mo136": 0.79}, "gap_eV": {"r²SCAN+rVV10": 1.03, "HSE06-D3(BJ)": 2.21}, "dipole_e_Å": 0.68}, {"state": "the products on the surface", "energy_eV": -1.16, "lengths_Å": {"Mo136–O71": 1.75, "Cl138–W28": 2.31, "Mo136–Cl138": 3.64, "O71–W28": 2.1}, "height_of_its_Mo_above_the_undisturbed_layer's_highest_heavy_atom_Å": 0.4, "bonded_neighbours_Å": {"W28": "O60 1.76, O17 1.77, O25 1.80, O71 2.10, Cl138 2.31", "O71": "Mo136 1.75, W28 2.10", "Mo136": "O71 1.75, Cl141 2.28, Cl137 2.29, Cl139 2.31, Cl140 2.36", "Cl138": "W28 2.31"}, "bader_charges_e": {"W28": 2.97, "O71": -0.98, "Mo136": 2.22, "Cl138": -0.52}, "moments_muB": {"cell": 1.0, "Mo136": 0.79}, "gap_eV": {"r²SCAN+rVV10": 0.95, "HSE06-D3(BJ)": 2.08}, "dipole_e_Å": 0.51}]}, {"sort": "an attack at the O that anchors the inhibitor, with a ligand going to the face's W", "equation": "[C₂H₅O]* + MoCl₅ → Cl* + [C₂H₅O]MoCl₄", "outcome": "DFT converged a saddle. On the way in between the inhibitors, the potential found no hump that lay above both its own top of the reaction and a level 1.1 eV under the gas.", "doubts": ["Some of these results are doubtful; see the notes after them."], "values": [{"quantity": "energy of the saddle, from the layer and the gas apart", "eV": {"r²SCAN+rVV10": 0.84, "HSE06-D3(BJ)": 1.17, "optB88-vdW": 0.64, "rev-vdW-DF2": 0.94}, "agreement": "The slab's 4 methods with dispersion agree on the sign, and span 0.53 eV, or 63% of r²SCAN+rVV10's value."}, {"quantity": "barrier, from the bound precursor to the saddle", "eV": {"r²SCAN+rVV10": 1.93, "HSE06-D3(BJ)": 2.28, "optB88-vdW": 1.78, "rev-vdW-DF2": 1.8}, "agreement": "The slab's 4 methods with dispersion span 0.50 eV, or 26% of r²SCAN+rVV10's value."}, {"quantity": "reaction energy with its last product in the gas, from the layer and the gas apart", "eV": {"r²SCAN+rVV10": 0.03, "HSE06-D3(BJ)": 0.23, "optB88-vdW": 0.14, "rev-vdW-DF2": 0.05}, "agreement": "The slab's 4 methods with dispersion agree on the sign, and span 0.20 eV."}], "notes": ["HSE06-D3(BJ)'s values are less sure, since the program warned of the reaction's top, the surface without what leaves and the layer alone (dispersion reference change)."], "states": [{"state": "the reaction's top", "energy_eV": 0.84, "lengths_Å": {"Mo136–O114": 2.65, "Cl137–W24": 3.38, "Mo136–Cl137": 2.33, "O114–W24": 1.98}, "height_of_its_Mo_above_the_undisturbed_layer's_highest_heavy_atom_Å": 0.4, "other_changes_among_the_surface's_own_bonds": "W54–O94 parted", "bonded_neighbours_Å": {"W24": "O94 1.87, O34 1.87, O11 1.90, O114 1.98, O57 1.99, O9 2.01", "O114": "C113 1.47, W24 1.98", "Mo136": "Cl141 2.24, Cl138 2.25, Cl139 2.26, Cl140 2.32, Cl137 2.33", "Cl137": "Mo136 2.33"}, "bader_charges_e": {"W24": 3.11, "O114": -1.12, "Mo136": 2.12, "Cl137": -0.49}, "moments_muB": {"cell": 1.0, "Mo136": 0.81}, "gap_eV": {"r²SCAN+rVV10": 0.65, "HSE06-D3(BJ)": 1.8}, "dipole_e_Å": 0.73}, {"state": "the surface without what leaves", "energy_eV": 0.03, "lengths_Å": {"Cl137–W24": 2.47}, "other_changes_among_the_surface's_own_bonds": "W54–O94 parted", "bonded_neighbours_Å": {"W24": "O94 1.81, O11 1.84, O57 1.90, O9 1.93, O34 1.96, Cl137 2.47", "Cl137": "W24 2.47, W54 2.86"}, "bader_charges_e": {"W24": 3.05, "Cl137": -0.61}, "gap_eV": {"r²SCAN+rVV10": 2.67, "HSE06-D3(BJ)": 3.64}, "dipole_e_Å": 1.08}], "notes_on_the_results": {"doubts": ["Its saddle wasn't followed down to the reactants and the products.", "In the learned potential its products didn't keep the equation's bonds while they lay together on the surface, so only their energy apart is given."]}}], "rates": {"celsius": [250, 400, 550], "gas_pressure_Pa": 10, "log10_collisions_with_a_site_per_second": [4.1, 4.1, 4.0], "the_whole_molecule": {"vibrations": "estimated", "entropy_of_adsorption_J_per_mol_K_at_400_C_and_1_bar": -180, "desorption": {"log10_prefactor_per_second_at_400_C": 17.3, "arrhenius_activation_energy_eV_at_400_C": {"r²SCAN+rVV10": 0.99, "rev-vdW-DF2": 0.76, "optB88-vdW": 1.04, "HSE06-D3(BJ)": 1.01}, "log10_rate_constant_per_second": {"r²SCAN+rVV10": [7.8, 9.9, 11.2], "rev-vdW-DF2": [9.9, 11.6, 12.6], "optB88-vdW": [7.2, 9.5, 10.9], "HSE06-D3(BJ)": [7.5, 9.7, 11.1], "spread": [2.7, 2.1, 1.7]}}, "log10_share_of_sites_taken_if_it_did_not_react": {"r²SCAN+rVV10": [-3.6, -5.8, -7.2], "rev-vdW-DF2": [-5.8, -7.5, -8.6], "optB88-vdW": [-3.1, -5.4, -6.9], "HSE06-D3(BJ)": [-3.4, -5.6, -7.0], "spread": [2.7, 2.1, 1.7]}}, "reactions": [{"equation": "O–H* + MoCl₅ → O–MoCl₄* + HCl"}, {"equation": "MoCl₅ → MoCl₄* + Cl*", "note": "By r²SCAN+rVV10 at 250 °C its product mostly falls back, so its rate rests on the assumed further step, and would be higher if that is quicker.", "vibrations": "estimated", "over_its_transition_state_from_the_bound_molecule": {"log10_prefactor_per_second_at_400_C": 13.2, "log10_rate_constant_per_second": {"r²SCAN+rVV10": [10.8, 11.3, 11.6], "rev-vdW-DF2": [11.3, 11.7, 12.0], "optB88-vdW": [10.9, 11.4, 11.8], "HSE06-D3(BJ)": [12.0, 12.3, 12.5], "spread": [1.2, 1.0, 0.9]}}, "log10_rate_per_site_per_second_if_it_were_the_only_reaction": {"r²SCAN+rVV10": [-2.9, -5.3, -6.7], "rev-vdW-DF2": [-4.7, -6.6, -7.9], "optB88-vdW": [-2.3, -4.8, -6.4], "HSE06-D3(BJ)": [-1.3, -4.0, -5.7], "spread": [3.4, 2.6, 2.2]}}, {"equation": "[C₂H₅O]* + MoCl₅ → Cl* + [C₂H₅O]MoCl₄, where the inhibitor's group is in square brackets", "vibrations": "estimated", "over_its_transition_state_from_the_bound_molecule": {"log10_prefactor_per_second_at_400_C": 13.2, "log10_rate_constant_per_second": {"r²SCAN+rVV10": [-5.9, -1.7, 1.0], "rev-vdW-DF2": [-4.7, -0.7, 1.8], "optB88-vdW": [-4.5, -0.6, 1.9], "HSE06-D3(BJ)": [-9.3, -4.3, -1.1], "spread": [4.8, 3.7, 3.0]}}, "log10_rate_per_site_per_second_if_it_were_the_only_reaction": {"r²SCAN+rVV10": [-9.5, -7.5, -6.1], "rev-vdW-DF2": [-10.5, -8.2, -6.7], "optB88-vdW": [-7.6, -6.0, -4.9], "HSE06-D3(BJ)": [-12.7, -10.0, -8.2], "spread": [5.1, 4.0, 3.3]}}]}, "notes_on_the_results": {"doubts": ["D3's coefficients for W switch near these structures, by a step of about 0.13 eV for each such atom, so HSE06-D3(BJ)'s values are less sure."]}}, "on_the_layer_with_one_molecule_missing": {"doubts": ["Some of these results are doubtful; see the notes after them."], "the_layer_alone": {"room_above_the_roomiest_site_Å": 4.8, "gap_eV": {"r²SCAN+rVV10": 2.78, "HSE06-D3(BJ)": 3.77}, "band_edges_from_the_vacuum_eV": {"r²SCAN+rVV10": {"highest_filled": -7.13, "lowest_empty": -4.35}, "HSE06-D3(BJ)": {"highest_filled": -7.91, "lowest_empty": -4.14}}, "dipole_e_Å": 1.2}, "binding": {"value": {"quantity": "adsorption energy of the whole precursor, which is negative where it binds", "eV": {"r²SCAN+rVV10": -1.06, "HSE06-D3(BJ)": -1.14, "optB88-vdW": -1.11, "rev-vdW-DF2": -0.86}, "agreement": "The slab's 4 methods with dispersion agree on the sign, and span 0.28 eV, or 26% of r²SCAN+rVV10's value."}, "held_by": "bonding of its Mo to the face's O", "shortest_distances_Å": {"its Mo to the face's O": 2.12}, "height_of_its_Mo_above_the_undisturbed_layer's_highest_heavy_atom_Å": 0.3, "bader_charge_of_the_bound_molecule_e": -0.09, "notes": ["HSE06-D3(BJ)'s values are less sure, since the program warned of the bound precursor and the layer alone (dispersion reference change)."]}, "reactions": [{"sort": "exchange of its Cl with the face's O–H", "equation": "O–H* + MoCl₅ → O–MoCl₄* + HCl"}, {"sort": "scission of its Mo–Cl bond", "equation": "MoCl₅ → MoCl₄* + Cl*", "outcome": "DFT converged a saddle, which in the learned potential leads from the whole precursor to the products. The top of the way in is no saddle, but a structure with the precursor's bonds to the surface held as at the start of the learned potential's path, which was the highest point on its way in.", "values": [{"quantity": "energy of the saddle, from the layer and the gas apart", "eV": {"r²SCAN+rVV10": -0.72, "HSE06-D3(BJ)": -0.89, "optB88-vdW": -0.8, "rev-vdW-DF2": -0.56}, "agreement": "The slab's 4 methods with dispersion agree on the sign, and span 0.33 eV, or 46% of r²SCAN+rVV10's value."}, {"quantity": "barrier, from the bound precursor to the saddle", "eV": {"r²SCAN+rVV10": 0.34, "HSE06-D3(BJ)": 0.25, "optB88-vdW": 0.31, "rev-vdW-DF2": 0.31}, "agreement": "The slab's 4 methods with dispersion span 0.09 eV, or 26% of r²SCAN+rVV10's value."}, {"quantity": "that top less the same reaction's on the clean face, each from its own reactants apart, in its own cell and at its own best site, which needn't be the same one", "eV": {"r²SCAN+rVV10": 0.02, "HSE06-D3(BJ)": 0.06, "optB88-vdW": 0.02, "rev-vdW-DF2": -0.01}, "agreement": "The slab's 4 methods with dispersion lie on both sides of zero, and span 0.07 eV."}, {"quantity": "reaction energy with all the products on the surface, from the layer and the gas apart", "eV": {"r²SCAN+rVV10": -1.1, "HSE06-D3(BJ)": -1.31, "optB88-vdW": -1.11, "rev-vdW-DF2": -0.87}, "agreement": "The slab's 4 methods with dispersion agree on the sign, and span 0.44 eV, or 40% of r²SCAN+rVV10's value."}], "notes": ["HSE06-D3(BJ)'s values are less sure, since the program warned of the reaction's top, the top of the way in, the products on the surface and the layer alone (dispersion reference change)."], "states": [{"state": "the top of the way in", "energy_eV": -0.73, "height_of_its_Mo_above_the_undisturbed_layer's_highest_heavy_atom_Å": -0.1}, {"state": "the reaction's top", "energy_eV": -0.72, "lengths_Å": {"Mo130–O71": 1.8, "Cl131–W28": 2.38, "Mo130–Cl131": 3.29, "O71–W28": 1.99}, "height_of_its_Mo_above_the_undisturbed_layer's_highest_heavy_atom_Å": 0.3, "bonded_neighbours_Å": {"W28": "O17 1.76, O60 1.78, O25 1.80, O71 1.99, Cl131 2.38", "O71": "Mo130 1.80, W28 1.99", "Mo130": "O71 1.80, Cl134 2.26, Cl135 2.27, Cl133 2.32, Cl132 2.34", "Cl131": "W28 2.38"}, "bader_charges_e": {"W28": 2.99, "O71": -1.02, "Mo130": 2.21, "Cl131": -0.56}, "moments_muB": {"cell": 1.0, "Mo130": 0.79}, "gap_eV": {"r²SCAN+rVV10": 0.96, "HSE06-D3(BJ)": 2.14}, "dipole_e_Å": 0.56}, {"state": "the products on the surface", "energy_eV": -1.1, "lengths_Å": {"Mo130–O71": 1.74, "Cl131–W28": 2.3, "Mo130–Cl131": 3.96, "O71–W28": 2.08}, "height_of_its_Mo_above_the_undisturbed_layer's_highest_heavy_atom_Å": 0.1, "bonded_neighbours_Å": {"W28": "O60 1.75, O17 1.77, O25 1.80, O71 2.08, Cl131 2.30", "O71": "Mo130 1.74, W28 2.08", "Mo130": "O71 1.74, Cl132 2.27, Cl133 2.29, Cl135 2.33, Cl134 2.36", "Cl131": "W28 2.30"}, "bader_charges_e": {"W28": 2.98, "O71": -0.97, "Mo130": 2.23, "Cl131": -0.5}, "moments_muB": {"cell": 1.0, "Mo130": 0.79}, "gap_eV": {"r²SCAN+rVV10": 0.84, "HSE06-D3(BJ)": 1.97}, "dipole_e_Å": 0.5}]}, {"sort": "an attack at the O that anchors the inhibitor, with a ligand going to the face's W", "equation": "[C₂H₅O]* + MoCl₅ → Cl* + [C₂H₅O]MoCl₄", "outcome": "DFT converged a saddle. On the way in between the inhibitors, the potential found no hump that lay above both its own top of the reaction and a level 1.1 eV under the gas.", "doubts": ["Some of these results are doubtful; see the notes after them."], "values": [{"quantity": "energy of the saddle, from the layer and the gas apart", "eV": {"r²SCAN+rVV10": 0.83, "HSE06-D3(BJ)": 1.0, "optB88-vdW": 0.62, "rev-vdW-DF2": 0.91}, "agreement": "The slab's 4 methods with dispersion agree on the sign, and span 0.38 eV, or 46% of r²SCAN+rVV10's value."}, {"quantity": "barrier, from the bound precursor to the saddle", "eV": {"r²SCAN+rVV10": 1.89, "HSE06-D3(BJ)": 2.14, "optB88-vdW": 1.74, "rev-vdW-DF2": 1.77}, "agreement": "The slab's 4 methods with dispersion span 0.40 eV, or 21% of r²SCAN+rVV10's value."}, {"quantity": "reaction energy with all the products on the surface, from the layer and the gas apart", "eV": {"r²SCAN+rVV10": -0.72, "HSE06-D3(BJ)": -0.69, "optB88-vdW": -0.81, "rev-vdW-DF2": -0.58}, "agreement": "The slab's 4 methods with dispersion agree on the sign, and span 0.23 eV, or 32% of r²SCAN+rVV10's value."}, {"quantity": "reaction energy with its last product in the gas, from the layer and the gas apart", "eV": {"r²SCAN+rVV10": 0.07, "HSE06-D3(BJ)": 0.26, "optB88-vdW": 0.16, "rev-vdW-DF2": 0.08}, "agreement": "The slab's 4 methods with dispersion agree on the sign, and span 0.19 eV, about a value near zero."}], "notes": ["HSE06-D3(BJ)'s values are less sure, since the program warned of the reaction's top, the products on the surface, the surface without what leaves and the layer alone (dispersion reference change)."], "states": [{"state": "the reaction's top", "energy_eV": 0.83, "lengths_Å": {"Mo130–O116": 2.52, "Cl131–W24": 3.28, "Mo130–Cl131": 2.34, "O116–W24": 1.99}, "height_of_its_Mo_above_the_undisturbed_layer's_highest_heavy_atom_Å": 0.4, "other_changes_among_the_surface's_own_bonds": "W54–O96 parted", "bonded_neighbours_Å": {"W24": "O96 1.86, O34 1.87, O11 1.88, O57 1.99, O116 1.99, O9 2.02", "O116": "C115 1.47, W24 1.99, Mo130 2.52", "Mo130": "Cl135 2.24, Cl133 2.26, Cl132 2.26, Cl134 2.32, Cl131 2.34, O116 2.52", "Cl131": "Mo130 2.34"}, "bader_charges_e": {"W24": 3.11, "O116": -1.12, "Mo130": 2.13, "Cl131": -0.51}, "moments_muB": {"cell": 1.0, "Mo130": 0.82}, "gap_eV": {"r²SCAN+rVV10": 0.64, "HSE06-D3(BJ)": 1.8}, "dipole_e_Å": 0.51}, {"state": "the products on the surface", "energy_eV": -0.72, "lengths_Å": {"Mo130–O116": 1.79, "Cl131–W24": 2.61, "Mo130–Cl131": 2.79, "O116–W24": 4.02}, "height_of_its_Mo_above_the_undisturbed_layer's_highest_heavy_atom_Å": 0.1, "other_changes_among_the_surface's_own_bonds": "W54–O96 parted", "bonded_neighbours_Å": {"W24": "O96 1.80, O11 1.83, O57 1.89, O9 1.91, O34 1.95, Cl131 2.61", "O116": "C115 1.42, Mo130 1.79", "Mo130": "O116 1.79, Cl134 2.26, Cl135 2.30, Cl133 2.35, Cl132 2.36, Cl131 2.79", "Cl131": "W24 2.61, Mo130 2.79"}, "bader_charges_e": {"W24": 3.05, "O116": -1.0, "Mo130": 2.23, "Cl131": -0.63}, "moments_muB": {"cell": 1.0, "Mo130": 0.8}, "gap_eV": {"r²SCAN+rVV10": 0.58, "HSE06-D3(BJ)": 1.67}, "dipole_e_Å": 0.35}, {"state": "the surface without what leaves", "energy_eV": 0.07, "lengths_Å": {"Cl131–W24": 2.48}, "other_changes_among_the_surface's_own_bonds": "W54–O96 parted", "bonded_neighbours_Å": {"W24": "O96 1.80, O11 1.83, O57 1.90, O9 1.93, O34 1.96, Cl131 2.48", "Cl131": "W24 2.48, W54 2.82"}, "bader_charges_e": {"W24": 3.05, "Cl131": -0.61}, "gap_eV": {"r²SCAN+rVV10": 2.81, "HSE06-D3(BJ)": 3.78}, "dipole_e_Å": 0.86}], "notes_on_the_results": {"doubts": ["Its saddle wasn't followed down to the reactants and the products."]}}, {"sort": "exchange of its Cl with the face's O–H, at another place", "equation": "O–H* + MoCl₅ → O–MoCl₄* + HCl"}], "rates": {"celsius": [250, 400, 550], "gas_pressure_Pa": 10, "log10_collisions_with_a_site_per_second": [4.1, 4.1, 4.0], "the_whole_molecule": {"vibrations": "estimated", "entropy_of_adsorption_J_per_mol_K_at_400_C_and_1_bar": -188, "desorption": {"log10_prefactor_per_second_at_400_C": 17.7, "arrhenius_activation_energy_eV_at_400_C": {"r²SCAN+rVV10": 0.99, "rev-vdW-DF2": 0.8, "optB88-vdW": 1.05, "HSE06-D3(BJ)": 1.07}, "log10_rate_constant_per_second": {"r²SCAN+rVV10": [8.1, 10.3, 11.6], "rev-vdW-DF2": [10.0, 11.7, 12.8], "optB88-vdW": [7.6, 9.9, 11.3], "HSE06-D3(BJ)": [7.3, 9.7, 11.1], "spread": [2.7, 2.0, 1.7]}}, "log10_share_of_sites_taken_if_it_did_not_react": {"r²SCAN+rVV10": [-4.0, -6.2, -7.6], "rev-vdW-DF2": [-5.8, -7.6, -8.7], "optB88-vdW": [-3.4, -5.8, -7.2], "HSE06-D3(BJ)": [-3.2, -5.6, -7.1], "spread": [2.6, 2.0, 1.6]}}, "reactions": [{"equation": "O–H* + MoCl₅ → O–MoCl₄* + HCl"}, {"equation": "MoCl₅ → MoCl₄* + Cl*", "note": "By r²SCAN+rVV10 at 250 °C its product mostly falls back, so its rate rests on the assumed further step, and would be higher if that is quicker.", "vibrations": "calculated and estimated", "over_its_transition_state_from_the_bound_molecule": {"log10_prefactor_per_second_at_400_C": 12.8, "log10_rate_constant_per_second": {"r²SCAN+rVV10": [8.8, 9.7, 10.2], "rev-vdW-DF2": [9.1, 9.9, 10.5], "optB88-vdW": [9.0, 9.9, 10.4], "HSE06-D3(BJ)": [9.6, 10.3, 10.8], "spread": [0.8, 0.6, 0.6]}}, "log10_rate_per_site_per_second_if_it_were_the_only_reaction": {"r²SCAN+rVV10": [-3.5, -5.7, -7.1], "rev-vdW-DF2": [-5.7, -7.4, -8.5], "optB88-vdW": [-3.3, -5.6, -7.0], "HSE06-D3(BJ)": [-1.4, -4.1, -5.8], "spread": [4.3, 3.3, 2.7]}}, {"equation": "[C₂H₅O]* + MoCl₅ → Cl* + [C₂H₅O]MoCl₄, where the inhibitor's group is in square brackets", "vibrations": "estimated", "over_its_transition_state_from_the_bound_molecule": {"log10_prefactor_per_second_at_400_C": 13.2, "log10_rate_constant_per_second": {"r²SCAN+rVV10": [-5.6, -1.4, 1.3], "rev-vdW-DF2": [-4.4, -0.5, 2.0], "optB88-vdW": [-4.1, -0.2, 2.2], "HSE06-D3(BJ)": [-7.9, -3.2, -0.2], "spread": [3.8, 3.0, 2.4]}}, "log10_rate_per_site_per_second_if_it_were_the_only_reaction": {"r²SCAN+rVV10": [-9.5, -7.6, -6.3], "rev-vdW-DF2": [-10.3, -8.1, -6.7], "optB88-vdW": [-7.5, -6.0, -5.0], "HSE06-D3(BJ)": [-11.1, -8.8, -7.3], "spread": [3.6, 2.8, 2.3]}}, {"equation": "O–H* + MoCl₅ → O–MoCl₄* + HCl, at another place", "note": "A constrained structure stands in for its transition state, so its rate is rough.", "vibrations": "from the clean face and estimated", "over_its_transition_state_from_the_bound_molecule": {"log10_prefactor_per_second_at_400_C": 13.6, "log10_rate_constant_per_second": {"r²SCAN+rVV10": [2.8, 5.2, 6.7], "rev-vdW-DF2": [2.8, 5.2, 6.7], "optB88-vdW": [3.0, 5.4, 6.9], "HSE06-D3(BJ)": [1.4, 4.1, 5.8], "spread": [1.6, 1.3, 1.1]}}, "log10_rate_per_site_per_second_if_it_were_the_only_reaction": {"r²SCAN+rVV10": [-4.2, -2.7, -1.9], "rev-vdW-DF2": [-4.9, -3.4, -2.5], "optB88-vdW": [-2.4, -1.4, -0.8], "HSE06-D3(BJ)": [-2.9, -1.9, -1.4], "spread": [2.5, 2.0, 1.7]}}]}, "notes_on_the_results": {"doubts": ["D3's coefficients for W switch near these structures, by a step of about 0.13 eV for each such atom, so HSE06-D3(BJ)'s values are less sure."]}}, "run_times": ["annealing of the layer with the learned potential PET-MAD and D3(BJ), 2 runs (129 to 135 atoms): 394 to 540 s each on 16 vCPUs (AMD EPYC).", "search for the precursor's poses on the layer with the learned potential PET-MAD and D3(BJ), 2 runs (135 to 141 atoms): 812 to 893 s each on 16 vCPUs (AMD EPYC, Intel Xeon).", "search for the precursor's reaction in the layer with the learned potential PET-MAD and D3(BJ), 7 runs (135 to 141 atoms): 1,852 to 3,348 s each on 16 vCPUs (AMD EPYC, Intel Xeon).", "r²SCAN+rVV10 relaxation of a molecule in the DFT code, with the learned potential PET-MAD choosing the steps, 2 runs (2 to 6 atoms): 15 to 104 s each on 8 vCPUs (AMD EPYC).", "r²SCAN+rVV10 single point of a molecule in the DFT code, with a search for lower electronic states, 2 runs (2 to 6 atoms): 16 to 59 s each on 8 vCPUs (AMD EPYC).", "r²SCAN+rVV10 relaxation, with the learned potential PET-MAD choosing the steps, 24 runs (122 to 141 atoms): 30 to 1,905 s each on 16 vCPUs (AMD EPYC, Intel Xeon).", "anneals by molecular dynamics, and relaxations with a learned potential, and not DFT, 12 runs (135 to 141 atoms): 55 to 176 s each on one shared H100.", "r²SCAN+rVV10 single point, with a search for lower electronic states, 23 runs (122 to 141 atoms): 124 to 672 s each on 16 vCPUs (AMD EPYC, Intel Xeon).", "r²SCAN+rVV10 held relaxation, with the learned potential PET-MAD choosing the steps, 7 runs (135 to 141 atoms): 232 to 1,198 s each on 16 vCPUs (AMD EPYC, Intel Xeon).", "r²SCAN+rVV10 search for a saddle in the DFT code, with the learned potential PET-MAD choosing the steps, 9 runs (135 to 141 atoms): 262 to 2,136 s each on 16 vCPUs (AMD EPYC, Intel Xeon).", "r²SCAN+rVV10 relaxation of a molecule in the DFT code, with the learned potential PET-MAD choosing the steps, 3 runs (13 atoms): 156 to 374 s each on 16 vCPUs (Intel Xeon).", "r²SCAN+rVV10 single point of a molecule in the DFT code, with a search for lower electronic states, 3 runs (13 atoms): 39 to 133 s each on 16 vCPUs (AMD EPYC, Intel Xeon).", "rev-vdW-DF2 single point, with a search for lower electronic states, 2 runs (129 to 135 atoms): 67 to 118 s each on 16 vCPUs (AMD EPYC, Intel Xeon).", "optB88-vdW single point, with a search for lower electronic states, 2 runs (129 to 135 atoms): 47 to 128 s each on 16 vCPUs (AMD EPYC, Intel Xeon).", "HSE06-D3(BJ) single point, with a search for lower electronic states, 2 runs (129 to 135 atoms): 373 to 1,517 s each on 16 vCPUs (AMD EPYC, Intel Xeon).", "rev-vdW-DF2 single point of a molecule in the DFT code, with a search for lower electronic states, 2 runs (2 to 6 atoms): 15 to 35 s each on 8 vCPUs (AMD EPYC).", "optB88-vdW single point of a molecule in the DFT code, with a search for lower electronic states, 2 runs (2 to 6 atoms): 11 to 36 s each on 8 vCPUs (AMD EPYC).", "HSE06-D3(BJ) single point of a molecule in the DFT code, with a search for lower electronic states (6 atoms): 16 s on one H200.", "HSE06-D3(BJ) single point of a molecule in the DFT code, with a search for lower electronic states (2 atoms): 14 s on 8 vCPUs (AMD EPYC).", "rev-vdW-DF2 single point of a molecule in the DFT code, with a search for lower electronic states (13 atoms): 126 s on 16 vCPUs (Intel Xeon).", "optB88-vdW single point of a molecule in the DFT code, with a search for lower electronic states (13 atoms): 162 s on 16 vCPUs (Intel Xeon).", "HSE06-D3(BJ) single point of a molecule in the DFT code, with a search for lower electronic states (13 atoms): 109 s on 16 vCPUs (AMD EPYC).", "rev-vdW-DF2 single points on 7 structures in the DFT code, with a search for lower electronic states (141 atoms): 815 s on 16 vCPUs (AMD EPYC).", "optB88-vdW single points on 7 structures in the DFT code, with a search for lower electronic states (141 atoms): 2,419 s on 16 vCPUs (Intel Xeon).", "HSE06-D3(BJ) single points on 7 structures in the DFT code, with a search for lower electronic states (141 atoms): 8,334 s on 16 vCPUs (Intel Xeon).", "rev-vdW-DF2 single points on 10 structures in the DFT code, with a search for lower electronic states (135 atoms): 2,810 s on 16 vCPUs (Intel Xeon).", "optB88-vdW single points on 10 structures in the DFT code, with a search for lower electronic states (135 atoms): 1,581 s on 16 vCPUs (AMD EPYC).", "HSE06-D3(BJ) single points on 10 structures in the DFT code, with a search for lower electronic states (135 atoms): 5,101 s on 16 vCPUs (AMD EPYC).", "r²SCAN+rVV10 force constants by finite differences in the DFT code, 4 runs (129 to 135 atoms): 161 to 3,697 s each on 16 vCPUs (AMD EPYC, Intel Xeon).", "r²SCAN+rVV10 force constants by finite differences in the DFT code (6 atoms): 446 s on 8 vCPUs (AMD EPYC).", "rev-vdW-DF2 single points on 12 structures in the DFT code, with a search for lower electronic states (135 atoms): 3,284 s on 16 vCPUs (Intel Xeon).", "optB88-vdW single points on 12 structures in the DFT code, with a search for lower electronic states (135 atoms): 1,228 s on 16 vCPUs (AMD EPYC).", "HSE06-D3(BJ) single points on 12 structures in the DFT code, with a search for lower electronic states (135 atoms): 10,294 s on 16 vCPUs (Intel Xeon)."]}